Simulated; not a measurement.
{"formula": "Cs2EuNb6Br18", "space_group": "R-3", "property": "magnetic ground state among collinear orders", "method": {"name": "r²SCAN+rVV10", "program": "dft", "known_error": "On compounds whose moments are Eu's in our tests, it told rightly whether a magnet has a net moment or is an antiferromagnet in 40 of 65, gave a net moment to 25 of the 51 antiferromagnets, and gave moments to all 6 that have no magnetic order. Its competing phases and elements may have used one too. Put on one zero, their energies agreed within 0.13 meV per atom in nine of ten, but about one magnetic run in fifty ended in another state."}, "notes": ["The moments are spins alone, and a site's is that within a sphere whose radius is about 0.4 of its atom's shortest bond.", "r²SCAN can make the volume of a compound of divalent Eu 5% too small.", "r²SCAN puts europium's filled 4f states too high, so the real gap may be much wider than r²SCAN's."], "caution": "Some of these results are doubtful; see the notes after them.", "structure": {"cell": {"a": 9.905, "c": 27.345}, "sites": [["Cs", "6c", 0, 0, 0.2771], ["Eu", "3a", 0, 0, 0], ["Nb", "18f", 0.0336, 0.1867, 0.5438], ["Br", "18f", 0.0323, 0.2608, 0.9375], ["Br", "18f", 0.0409, 0.2293, 0.3917], ["Br", "18f", 0.0608, 0.2507, 0.1658]], "relaxed_in": "r²SCAN+rVV10", "starting_structure": "a calculated one from the Open Quantum Materials Database"}, "values": {"magnetic_order": "ferromagnetic", "kind_of_order_is_decided_in_this_method": false, "net_moment_μB_per_formula_unit": 6.94, "magnetisation_T": 0.1, "site_moments_μB": {"Eu": 6.78}, "list_of_orders": [{"order": "parallel spins", "energy_meV_per_magnetic_atom": 0}, {"order": "spins opposed in 2/3 of the Eu–Eu pairs at 9.91 Å and 2/3 at 10.76 Å", "energy_meV_per_magnetic_atom": 0.2}, {"order": "spins opposed in none of the Eu–Eu pairs at 9.91 Å and all at 10.76 Å", "energy_meV_per_magnetic_atom": 0.3}, {"order": "spins opposed in 2/3 of the Eu–Eu pairs at 9.91 Å and 1/3 at 10.76 Å", "energy_meV_per_magnetic_atom": 0.3}]}, "ground_state": {"method": "r²SCAN+rVV10", "program": "dft", "energy_above_hull_meV_per_atom": 0}, "notes_on_the_results": {"notes": ["By their coarse meshes of k-points, the list's energies can be several meV off.", "The magnetic order is undecided, since the lowest states are too close to rank with confidence. One of them has opposed spins and no net moment, and the values are for another. The spins lie 9.9 Å or more apart and hardly couple, so they would be paramagnetic at all but the lowest temperatures.", "This is the lowest state found from 14 collinear starts. The list's distances and energies, per Eu, are from rougher runs with fewer k-points, on the structure relaxed from parallel spins. With the full k-points, and relaxed only where that promised a gain, the best other state lies 0.2 meV per Eu higher."]}}